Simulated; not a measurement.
{"formula": "InCSO3F3", "space_group": "P-1", "property": "refractive index and optical absorption", "method": {"name": "r²SCAN+rVV10 by independent particles, moved to HSE06's gap, without excitons, local fields, phonons or spin–orbit coupling", "program": "dft", "known_error": "In our tests on 54 crystals with direct gaps over 1.2 eV, it missed the refractive index measured below the gap by 3% on average, while Abbe numbers were about a quarter too high, and absorption near the edge was often only half the measured."}, "notes": ["Local fields would lower the index and the absorption most for light polarised perpendicular to its chains.", "Coordinates of k are in the reciprocal axes of the conventional cell.", "The remaining notes are on the crystal's structure and ground state.", "The gap in r²SCAN+rVV10 is typically 20 to 30% too narrow, by our tests."], "values": {"refractive_index_at_long_wavelengths": 1.67, "electronic_permittivity": 2.8, "refractive_index_at_589_nm": 1.71, "refractive_index_at_589_nm_by_polarisation": {"nearly perpendicular to the ab plane": 1.69, "at 14° from b": 1.7, "at 23° from a": 1.73}, "birefringence_at_long_wavelengths": 0.031, "birefringence_at_589_nm": 0.035, "abbe_number": 29, "onset_of_direct_absorption_at_1_per_μm_eV": 5.15, "onset_above_band_gap_eV": 0.28, "onset_of_direct_absorption_at_10_per_μm_eV": 5.27, "direct_absorption_at_589_nm_per_μm": 0, "efficiency_of_an_ideal_solar_cell_0.5_μm_thick_by_direct_absorption_percent": 0.0}, "structure": {"cell": {"a": 4.745, "b": 7.294, "c": 16.564, "alpha": 91.33, "beta": 94.59, "gamma": 102.04}, "sites": [["In", "2i", 0.0503, 0.2333, 0.4224], ["In", "2i", 0.094, 0.739, 0.0826], ["C", "2i", 0.3598, 0.7904, 0.8294], ["C", "2i", 0.4865, 0.3062, 0.6791], ["S", "2i", 0.4679, 0.8362, 0.4107], ["S", "2i", 0.4855, 0.6558, 0.9128], ["O", "2i", 0.2206, 0.5891, 0.954], ["O", "2i", 0.2343, 0.0983, 0.5518], ["O", "2i", 0.2886, 0.7063, 0.4601], ["O", "2i", 0.2978, 0.2085, 0.0381], ["O", "2i", 0.3462, -0.0135, 0.3765], ["O", "2i", 0.4187, 0.4948, 0.1281], ["F", "2i", 0.1443, 0.6808, 0.7833], ["F", "2i", 0.2553, 0.6261, 0.2818], ["F", "2i", 0.264, 0.9354, 0.8595], ["F", "2i", 0.3181, 0.2005, 0.7284], ["F", "2i", 0.4246, 0.1456, 0.216], ["F", "2i", 0.3653, 0.4488, 0.6569]], "relaxed_in": "r²SCAN+rVV10", "starting_structure": "a calculated one from the Materials Cloud three-dimensional crystals database, as copied in the data set Massive Atomic Diversity"}, "ground_state": {"method": "r²SCAN+rVV10", "program": "dft", "energy_above_hull_meV_per_atom": 441, "magnetic_order": "none"}, "notes_on_the_results": {"notes": ["Every transition is moved up by 0.68 eV, which makes the least direct gap 5.04 eV, as in HSE06. The band gap in HSE06 is 4.87 eV, and without phonons nothing is absorbed between the two.", "The transition across r²SCAN+rVV10's least direct gap, at the zone-boundary point k = (0.5, 0, 0), is forbidden or nearly so: its Kane energy 2|p|²/m is under 0.01 eV. The first transition at that point whose mean Kane energy is 1 eV or more lies 0.22 eV higher.", "Some polarisation reaches 1 per μm at 5.10 eV, and at 5.26 eV all of them do, a spread of 0.16 eV. The first polarisation lies nearly perpendicular to the bc plane and the last at 29° from c, 89° apart.", "Up to 12 eV, the mean ε₂, smoothed by 0.1 eV, has 5 peaks, of which the lowest in energy and the most prominent are 3.9 at 6.2 eV, 2.9 at 6.9 eV, 1.5 at 9.9 eV and 3.0 at 10.8 eV.", "The onsets share the error of HSE06's gap. In our tests on crystals other than halides to which it gave 4 to 6 eV, HSE06 missed 14 measured band gaps by 0.4 eV on average, nearly always too narrow, and 28 edges of absorption by as much, either way."]}, "run_times": {"this_property": ["HSE06 single point with band energies (36 atoms, 12 k-points, bands at 8 k-points): 42 s on 16 vCPUs (AMD EPYC).", "r²SCAN+rVV10 single point with independent-particle optics (36 atoms, 30 k-points, 239 bands, k·p interpolation between the k-points): 45 s on 16 vCPUs (AMD EPYC).", "r²SCAN+rVV10 single point with independent-particle optics (36 atoms, 30 k-points, 1 k-point for the optics, 65 empty bands): 34 s on 16 vCPUs (AMD EPYC).", "Together these used 32 vCPU-minutes."]}}